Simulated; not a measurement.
{"formula": "HfSe2", "space_group": "P-3m1", "property": "dielectric response", "method": {"name": "r²SCAN perturbation theory for the field, and r²SCAN+rVV10 finite displacements for the vibrations, at 0 K", "program": "dft", "known_error": "In our tests against measurements, in r²SCAN, electronic permittivities over 5, in transition metals' compounds, were typically 16% too high (12 crystals), and static ones from 20 to 40 were 16% off (20, mostly measured at room temperature)."}, "notes": ["In our tests on crystals that have gaps under 1.5 eV and no Pb or Bi, the electronic permittivity was up to 40% off.", "The indices and the reflectance, at normal incidence, hold well below the gap and above the vibrations, and the polarisability is by Clausius and Mossotti's relation. A single permittivity is a mean over directions, and the single index and the reflectance follow from the mean electronic permittivity. The principal indices are listed lowest first, and the birefringence is their spread.", "Tensors have x along a and y in the plane of a and b, and a Born tensor is that of the atom at its site's listed position, with a row for each direction of the field.", "The listed frequencies are harmonic, at Γ and transverse, with each degenerate set given once. Stability away from Γ wasn't calculated.", "The values leave out spin–orbit coupling.", "The remaining notes are on the crystal's structure and ground state.", "With spin–orbit coupling a gap in r²SCAN+rVV10 is usually too narrow, so it needn't be nearer the real one than the gap without."], "caution": "The crystal's structure or ground state is in some doubt; see the notes after the results.", "structure": {"cell": {"a": 3.752, "c": 6.207}, "sites": [["Hf", "1a", 0, 0, 0], ["Se", "2d", "1/3", "2/3", 0.2511]], "relaxed_in": "r²SCAN+rVV10", "starting_structure": "a calculated one from the Materials Project"}, "values": {"static_permittivity": 31.2, "electronic_permittivity": 9.49, "ionic_permittivity": 21.8, "refractive_index": 3.08, "principal_refractive_indices": [2.421, 3.363, 3.363], "birefringence": 0.942, "reflectance_below_the_gap": 0.26, "electronic_polarisability_Å3_per_formula_unit": 13.3, "static_permittivity_tensor": [[43.7, 0, 0], [0, 43.7, 0], [0, 0, 6.39]], "electronic_permittivity_tensor": [[11.3, 0, 0], [0, 11.3, 0], [0, 0, 5.86]], "born_charges_e": [{"site": "Hf", "mean": 5.14, "tensor": [[6.8, 0, 0], [0, 6.8, 0], [0, 0, 1.83]]}, {"site": "Se", "mean": -2.57, "tensor": [[-3.4, 0, 0], [0, -3.4, 0], [0, 0, -0.91]]}], "infrared_active_frequencies_cm-1": [105, 221], "permittivity_that_each_adds": [21.6, 0.18], "other_optical_frequencies_cm-1": [153, 203], "highest_polar_longitudinal_frequency_cm-1": 231}, "measured": ["Measured: electronic permittivity 7.25 (in the basal plane, FTIR micro-reflectance).", "Measured: electronic permittivity 8.05 (CdI2 type, in the basal plane, 298 K, infrared reflectance).", "Measured: refractive index 2.84 (at 589 nm, only one index listed).", "Measured: static permittivity 38.2 (CdI2 type, in the basal plane, 298 K, from oscillator fit to reflectance, infrared reflectance)."], "ground_state": {"method": "r²SCAN+rVV10", "program": "dft", "energy_above_hull_meV_per_atom": 0, "magnetic_order": "none"}, "notes_on_the_results": {"notes": ["Of the 21.8 that the ions add to the mean permittivity, 21.6 comes from the vibration at 105 cm⁻¹ (kinetic energy 53% Se and 47% Hf). The polar vibrations' mean frequency, weighted by what each adds and taken over inverse squares, is 106 cm⁻¹.", "The lowest optical vibration's kinetic energy is 53% Se and 47% Hf, and the highest one's 53% Se and 47% Hf.", "The structure's symmetry forbids piezoelectricity.", "The remaining notes are on the crystal's structure and ground state.", "At its size, the gap in r²SCAN+rVV10 is typically 20 to 40% too narrow, by our tests, and can be under half the real one."]}, "run_times": {"this_property": ["r²SCAN+rVV10 finite-difference Γ-point phonons with their ground state (3 atoms, 243 k-points): 36 s on 4 vCPUs (AMD EPYC).", "r²SCAN DFPT permittivity and Born charges with their ground state (3 atoms, 243 k-points, 864-point k-mesh for the field's response in a reduced basis): 4.0 min on 4 vCPUs (Intel Xeon).", "Together these used 18 vCPU-minutes."]}}